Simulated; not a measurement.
{"formula": "BaSc2O4", "space_group": "Fd-3m", "property": "relaxed structure and formation energy", "method": {"name": "r²SCAN", "program": "dft", "known_error": "On oxides and halides in our tests, it missed measured formation enthalpies by 0.07 eV per atom and volumes by 1% on average. Its competing phases and elements may have used one too. Put on one zero, their energies agreed within 0.13 meV per atom in nine of ten, but about one magnetic run in fifty ended in another state."}, "notes": ["The hull is built from a list of measured and predicted phases of these elements, in the same method. Most of those were relaxed by a learned potential and then loosely by DFT, which in a few left the potential's cell as it was.", "In our tests the cohesive energies of 22 transition metals missed by 0.4 eV per atom on average, and a compound carries its elements' errors in proportion.", "The formation energy is relative to bcc Ba, hcp Sc (ferromagnetic in r²SCAN, unlike the real metal; the moments lower that metal by about 40 meV per Sc atom) and O₂ molecules.", "The gap in r²SCAN is typically 20 to 30% too narrow, by our tests."], "values": {"formation_energy_eV_per_atom": -3.487, "energy_above_hull_meV_per_atom": 116, "cohesive_energy_eV_per_atom": 6.55, "band_gap_eV": 3.65, "gap_is_direct": false, "least_direct_gap_eV": 4.13, "density_g_per_cm3": 4.59, "volume_Å3_per_atom": 15.04, "magnetic_order": "none", "dimensions_of_bonding": 3, "is_polar": false, "nearest_neighbours_Å": {"Sc–O": 2.16, "Ba–O": 2.43}, "neighbours": {"Ba": "4 O at 2.43 Å [BaO₄ tetrahedron]", "Sc": "6 O at 2.16 Å [ScO₆ octahedron, angles 78 to 102°]", "O": "3 Sc at 2.16 Å and 1 Ba at 2.43 Å"}, "shortest_distances_of_other_pairs_Å": {"Sc–Sc": 3.34, "Ba–Sc": 3.91}, "lowest_mixture_of_other_formulas": [{"formula": "Ba3Sc4O9", "space_group": "R-3", "share_of_atoms": 0.762, "formation_energy_eV_per_atom": -3.522, "structure_is_by_analogy": true}, {"formula": "Sc2O3", "space_group": "Ia-3", "share_of_atoms": 0.238, "formation_energy_eV_per_atom": -3.857, "structure_is_from": "the Materials Project"}], "energy_above_that_mixture_meV_per_atom": 115}, "measured": ["Measured on BaSc2O4 (C2/c): volume 14.01 Å³/atom (diffraction)."], "structure": {"origin_choice": 2, "cell": {"a": 9.443}, "sites": [["Ba", "8a", 0.125, 0.125, 0.125], ["Sc", "16d", 0.5, 0.5, 0.5], ["O", "32e", 0.2736, 0.2736, 0.2736]], "relaxed_in": "r²SCAN", "before_relaxation": {"source": "a guess, made by putting other elements into a known structure and scaling its cell", "space_group": "Fd-3m", "origin_choice": 2, "cell": {"a": 9.51}, "sites": [["Ba", "8a", 0.125, 0.125, 0.125], ["Sc", "16d", 0.5, 0.5, 0.5], ["O", "32e", 0.2589, 0.2589, 0.2589]]}}, "notes_on_the_results": {"notes": ["DFT reaches this structure both by itself and after a learned potential has taken the relaxation's first steps. No distortion of lower symmetry was looked for, except any that an order of spins or orbitals brings, so the crystal may be unstable against one.", "Through its 4 O, Ba shares corners with 12 Sc. Through its 6 O, Sc shares edges with 6 Sc, and corners with 6 Ba.", "The crystal lies 116 meV per atom above another structure of this formula, a measured one (COD 1001251) in space group C2/c. That structure has a formation energy of −3.602 eV per atom and 14.0 Å³ per atom, and is listed with 42 atoms in its primitive cell. On its own mesh of k-points, that structure's gap is 4.4 eV in r²SCAN.", "No moments survive from a start with parallel spins.", "The band gap is indirect, from X to Γ. The least direct gap lies at Γ."]}, "run_times": {"relaxation_and_ground_state": ["The learned potential PET-MAD, first guess at the structure, which DFT may not use (14 atoms): 15 s on 4 vCPUs (AMD EPYC).", "r²SCAN single point, 3 runs (14 atoms): from 7 s (4×4×4 k-mesh, spin-polarised) to 8 s (6×6×6 k-mesh) on 4 vCPUs (AMD EPYC), summing to 23 s.", "r²SCAN relaxation, 2 runs (14 atoms): 6 s (4×4×4 k-mesh, 4 steps) and 7 s (3×3×3 k-mesh, 6 steps) on 4 vCPUs (AMD EPYC).", "r²SCAN single point with band energies, 2 runs (14 atoms, 4×4×4 k-mesh): 7 s (bands at 5 k-points) and 8 s (bands at 20 k-points) on 4 vCPUs (AMD EPYC).", "Together these used 4.4 vCPU-minutes."]}}